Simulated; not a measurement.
{"property": "adsorption energy", "adsorbate": "O2", "adsorbate_name": "oxygen", "adsorbate_formula": "O2", "surface": "bare Ru(10-10)", "series": ["Adsorption of oxidants on bare Ru(10-10), changing the oxidant"], "definition": "The energy of the slab with one adsorbate, less those of the relaxed clean slab and the free adsorbate, so that a negative one means binding. It has no zero-point, thermal or spin–orbit term.", "method": "Plane-wave PAW DFT, with a dipole correction and Gaussian smearing of 0.2 eV, extrapolated to none. r²SCAN+rVV10 relaxed the slabs at a cutoff of 570 eV with a Γ-centred 3×3 mesh. rev-vdW-DF2, vdW-DF2 and RPBE each relaxed the lowest structure and its references again, with no search of its own (so a looser form may be lower in it) and with the slab scaled to its own lattice, at 510 eV (570 for vdW-DF2). The free adsorbate is in a box, at Γ with 0.01 eV of smearing. The DFT code's cutoffs are the middle of a smooth edge, and its single points have its search for lower electronic states. The slab's runs have no spin, though r²SCAN+rVV10 would lower the clean one's free energy at this smearing by 0.22 eV by making it magnetic, which is probably an artefact.", "slab": "The slab was cut from the bulk crystal, with 8 atomic layers. The lowest 4 are held at the bulk's places. Its cell has 64 Ru, and one adsorbate on one side, which is 1.09 per nm².", "search": "The learned potential PET-MAD with D3 and another learned potential proposed poses from 208 starts and 24 further moves. DFT took a few steps in 13 trials, and went on to relax 3. The search was for the whole molecule, and didn't look for its reactions, whose products may lie much lower. Starts were put in contact, so a barrier may lie between the gas and a structure here.", "known_errors": "Against 21 measured energies of atoms, CH₃, CO and NO on late transition metals, most at a higher coverage than ours, r²SCAN+rVV10 failed our check. It missed them by 0.55 eV on average (23% of their mean), always binding too strongly, and changes between like cases by 0.14 eV (38%). The other methods' errors in the energies were 20% in rev-vdW-DF2, 8% in vdW-DF2 and 8% in RPBE. For CO and NO alone r²SCAN+rVV10's error was 51%, and it put CO on another site on 4 of 5 metals where it is measured on top. Against the RPA on its own structures, on Cu, Ru, Mo and TiN, r²SCAN+rVV10 bound molecules more strongly by 0.42 eV on average (44%, in 38 cases), and atoms and radicals by 0.45 eV (12%, in 17). rev-vdW-DF2 did so by 21% and 13%. In 70 random cases, two searches that were at least as thorough as this one differed by over 0.05 eV in five (by up to 1.2 eV, or about 50%), and in a sixth only one of them found a minimum with the molecule whole. So a lower structure is missed in a few per cent or more. In 25 cases, 1.3 to 2 times the area moved the energy by 0.02 eV on average (1%), and 0.19 at most. On ten metallic faces two more held layers moved CO's and O's energies by 0.06 eV on average (2%), and by 0.13 at most.", "adsorption_energy_eV": {"r²SCAN+rVV10": -2.13, "rev-vdW-DF2": -2.13, "vdW-DF2": -1.81, "RPBE": -1.41}, "agreement": "The 4 functionals agree on the sign. They span 0.72 eV, or 34% of r²SCAN+rVV10's value.", "lower_product_from_another_start": {"about": "So in r²SCAN+rVV10 the whole adsorbate is at best metastable. The barrier to this wasn't calculated and may be high, and other products may lie lower.", "binding": "It is split into 2 × O (bonded to the surface's Ru). Within the adsorbate 1 O–O bond opened.", "energy_from_the_same_zero_eV": {"r²SCAN+rVV10": -5.92, "rev-vdW-DF2": -5.79, "vdW-DF2": -5.49, "RPBE": -4.87}}, "log10_of_the_desorption_rate_per_s": {"about": "Only an estimate, which takes the binding energy for the barrier. Its prefactor of 1e15 per second is assumed, and could be off by two or three powers of ten. Each 0.1 eV of error in the energy is about another, and r²SCAN+rVV10 mostly binds too strongly, so the true rate is probably higher, and may lie outside the range. A reaction may come first.", "150 °C": {"r²SCAN+rVV10": -10, "range_over_the_functionals": [-10, -2]}, "300 °C": {"r²SCAN+rVV10": -4, "range_over_the_functionals": [-4, 3]}}, "in_r²SCAN+rVV10": {"geometry": {"about": "A bond here is a distance within 0.4 Å of the sum of two covalent radii, or 0.3 Å with H.", "binding": "2 of its O are each bonded to 2 Ru of the surface.", "bonds_to_the_surface": {"adsorbate O to surface Ru": {"ang": [2.13, 2.13, 2.13, 2.13], "bond_index_ICOBI": [0.32, 0.31, 0.31, 0.31]}}, "height_of_its_lowest_O_over_the_outermost_Ru_ang": 1.62, "its_most_changed_bonds_free_and_adsorbed_ang": {"O–O": [[1.205, 1.428]]}, "largest_move_in_the_slab_but_for_H_ang": {"Ru": 0.13}, "shortest_distance_to_its_periodic_images_ang": 8.9}, "parts_of_the_energy_eV": {"straining_the_slab": 0.26, "straining_the_adsorbate": 1.2, "joining_the_two_in_those_shapes": -3.59}, "rVV10's_term_within_the_whole_eV": -0.2, "bader_charges_e": {"net_on_the_adsorbate's_atoms": -0.89, "at_its_closest_bonds_before_and_after": {"adsorbate O": [0.0, -0.44], "surface Ru": [-0.06, 0.27]}}, "dipole_of_the_free_adsorbate_debye": 0.0, "work_function_clean_and_covered_eV": [4.83, 5.08], "d_band_centre_of_the_clean_site_from_the_fermi_level_eV": {"Ru": -1.62}, "moments_muB": {"free_adsorbate": 2.0, "clean_slab": 0.0, "slab_with_the_adsorbate": 0.0, "of_which_on_the_adsorbate_by_hirshfeld": 0.0}, "vibrations": {"about": "Harmonic and unscaled. The slab is fixed but for atoms bonded to the adsorbate (unless 6.5 or more times as heavy as their partner), so some modes are partly the slab's. The zero-point change is with all of it fixed. The adsorbed list has only modes with over 12% of their kinetic energy on the adsorbate. Modes against the surface are rough, and those under 100 cm⁻¹ aren't listed.", "free_per_cm": [1627], "adsorbed_per_cm": [857, 398, 342, 255, 191, 159, 137, 125, 116], "change_of_zero_point_energy_on_adsorption_eV": 0.03}, "structure": {"about": "In Å, from the slab's nearest atom, with z along the outward normal.", "cell_ang": [[10.788, 0.0, 0.0], [-5.394, 8.504, 0.0], [0.0, 0.0, 25.0]], "adsorbate": ["O 1.31 -0.71 1.53", "O 1.31 0.72 1.52"], "nearest_atoms_of_the_slab": ["Ru 0.00 0.00 0.00", "Ru 2.61 0.00 0.00", "Ru 1.31 2.14 -0.86", "Ru 1.31 -2.14 -0.86", "Ru 4.01 2.10 -0.80", "Ru -1.40 2.10 -0.80", "Ru -1.40 -2.10 -0.80", "Ru 4.01 -2.10 -0.80", "Ru 1.31 0.00 -2.36", "Ru 2.66 4.23 -0.14"]}}, "as_the_other_functionals_relaxed_it": {"rev-vdW-DF2": {"lattice_longer_by_percent": 0.5, "bond_from_its_O_to_Ru_ang": 2.15}, "vdW-DF2": {"lattice_longer_by_percent": 3.6, "bond_from_its_O_to_Ru_ang": 2.21}, "RPBE": {"lattice_longer_by_percent": 1.4, "bond_from_its_O_to_Ru_ang": 2.17}}, "orbital_levels_from_the_vacuum_eV": {"about": "An empty level within 1.2 eV of the vacuum is left out.", "r²SCAN+rVV10": {"free_adsorbate": {"highest_filled": -7.38, "lowest_empty": -3.94}}}, "runs_below": "They are those on the slab with its adsorbate, and any that ran out of memory. The references' had like inputs, and are left out with their warnings. The first steps were stopped after six on purpose, which the DFT code can call a failure.", "run_times": ["relaxations with a learned potential, and not DFT (66 atoms): 15 s on one shared H100.", "search for poses with the learned potential PET-MAD-S 1.6.0 and D3 (66 atoms): 514 s on 16 vCPUs (AMD EPYC).", "r²SCAN+rVV10 first steps from several poses in the DFT code, 4 runs (66 atoms): 757 to 1,124 s each on 8 vCPUs (AMD EPYC, Intel Xeon).", "r²SCAN+rVV10 relaxation, 2 runs (66 atoms): 631 to 1,044 s each on 8 vCPUs (AMD EPYC, Intel Xeon).", "r²SCAN+rVV10 forces at displaced structures, for vibrations, in the DFT code (66 atoms): 2,059 s on 8 vCPUs (AMD EPYC).", "r²SCAN+rVV10 single point, 2 runs (66 atoms): 490 to 779 s each on 8 vCPUs (AMD EPYC, Intel Xeon).", "rev-vdW-DF2 relaxation, 2 runs (66 atoms): 153 to 265 s each on 8 vCPUs (AMD EPYC, Intel Xeon).", "rev-vdW-DF2 single point, 2 runs (66 atoms): 75 to 152 s each on 8 vCPUs (AMD EPYC, Intel Xeon).", "vdW-DF2 relaxation, 2 runs (66 atoms): 268 s each on 8 vCPUs (AMD EPYC).", "vdW-DF2 single point, 2 runs (66 atoms): 103 to 111 s each on 8 vCPUs (AMD EPYC).", "RPBE relaxation, 2 runs (66 atoms): 208 to 223 s each on 8 vCPUs (AMD EPYC).", "RPBE single point, 2 runs (66 atoms): 67 to 130 s each on 8 vCPUs (AMD EPYC, Intel Xeon)."]}